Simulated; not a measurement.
{"material": "amorphous SiO₂/largely crystalline HfO₂ with an oxide layer of Ba, at 3.6×10¹⁴ cations/cm²", "family": "thinner and thicker dipole layers between amorphous silica and largely crystalline hafnia", "design": {"dopant": "Ba", "codopant": null, "share": 50, "cations": 4}, "added_cations_1e14_per_cm2": {"Ba": 3.63}, "method": "Learned potentials made this structure. NEP89 quenched the two films, and PET-MAD relaxed them, and then, with every mass set to 25 u, melted the middle of the stack at 5000 K, held it at 3200 K for 4.5 ps, cooled it to 1400 K in 9 ps and then to 100 K, and relaxed it. r²SCAN at 500 eV (PAW, Γ point, dipole correction) then relaxed it for up to 12 steps, towards 0.12 eV/Å. Atoms tagged 0 stayed where the potentials put them, and those tagged 2 moved as one body. The undoped stacks' and crystalline oxides' values were calculated beforehand in the DFT code, with the same PAW files. A threshold shift is the vacuum step of a blank, which is the same stack with a layer of HfO₂, less this stack's. The blank's layer has as many cations as this one. What HSE06 adds to the blank is taken from a blank with eight. No cell was tested for whether bonds still join the silica to the hafnia.", "check_against_measurements": "At this dose the method failed its check. With La, Al and Y, mean shifts from the blank were 0.165 V off, where predicting no shift gives 0.166, though the three came out in the measured order. From the stack with no layer, which wasn't the check's zero, they were 0.05 V off. The measured values were interpolated or scaled from other doses, and the other elements and quantities are unchecked at this one. No measured shift was compared for Ba.", "limits": "There is no silicon channel, gate metal or fixed charge, and the layer was put at the interface by hand. The potentials have no explicit long-range electrostatics. PET-MAD's energies favour large dipoles more than r²SCAN's do, so it probably exaggerates differences between layers. The slab's free faces can set its gap. The melt's height is fixed by an assumed volume for each oxide, which the added thickness mostly repeats.", "note": "This is one small glass. Its step scatters from glass to glass by 0.6 to 1.2 V, depending on the layer, so only the mean of many is a prediction. A state's shares are as the DFT code divides it among the atoms, and another division would give other shares.", "zero_of_the_shifts": "The blank only adds HfO₂ to HfO₂, which should shift nothing, yet its vacuum step lies 0.21 ± 0.05 V from that of the stack with no layer, for an unknown cause. So the zero of these shifts is unsure by about that much, and those from the blank were mostly more negative than the measured ones.", "threshold_shift_of_all_cells_V": {"mean": -0.871, "standard_error": 0.087, "cells": 127, "mean_from_the_stack_with_no_layer": -0.658}, "r2SCAN": {"vacuum_step_hafnia_less_silica_eV": -0.417, "slab_gap_eV": 4.336, "highest_filled_state_shares": {"O": 0.95, "Si": 0.0, "Hf": 0.05, "Ba": 0.0}, "lowest_empty_state_shares": {"O": 0.39, "Si": 0.01, "Hf": 0.6, "Ba": 0.01}, "threshold_shift_V": -1.401, "largest_force_left_eV_per_angstrom": 0.081, "dopants": {"Ba": {"effective_coordination_number": 5.66, "oxygen_bond_angstrom": 2.733, "share_of_its_oxygens_on_Si": 0.45, "share_of_its_oxygens_on_Hf": 0.75}}, "Si_O_Si_bridges": 45, "oxygens_on_one_Si": 6, "O_O_bonds": 0}, "structure_from_the_learned_potentials": {"cell_angstrom": [10.5, 10.5, 28.0], "elements": "O O O Si O O Si Si O O O O O O Si O O Si Si O O O Si O O Si Si Si Si O O O Si Si O O O O O O O O O Si O Si O O O O O O Si Si Si O Si O Si O Si O O Si O Si Si O O O O O O O Hf Hf O O O Hf O O O Hf O Hf Hf O O O O Hf O Hf O O Hf O Hf O Hf O O Hf O Hf O O O O O O Hf O O O O Hf Hf Hf O O O O O Hf O Hf O O O Hf Hf Hf O O Hf O Hf O O O O O O Ba Ba O O Ba Ba O", "tags": "01010100010011000111100111110000001010000111001100110011100000001111001121211112211112222111111121111222212212222111221122211112121121122122112111111111", "positions_angstrom": [[1.491, 1.993, 8.732], [1.979, 4.123, 10.143], [9.067, 2.102, 5.227], [5.912, 9.562, 10.731], [9.126, 8.83, 7.384], [2.643, 5.924, 11.856], [10.117, 4.784, 8.108], [3.852, 3.66, 6.396], [1.049, 8.034, 7.451], [5.425, 8.255, 9.944], [8.272, 7.332, 5.384], [5.706, 0.946, 7.954], [7.628, 2.244, 9.544], [0.304, 10.112, 9.037], [5.2, 6.271, 7.01], [8.322, 10.027, 5.189], [3.523, 3.583, 7.956], [0.79, 0.957, 9.788], [1.838, 4.522, 11.701], [8.838, 5.112, 13.869], [9.077, 9.057, 11.701], [2.605, 4.09, 5.483], [10.39, 8.672, 8.387], [1.909, 0.593, 10.945], [8.94, 6.388, 11.547], [8.932, 2.97, 10.219], [8.011, 9.228, 12.945], [9.236, 4.982, 12.311], [1.323, 4.971, 5.858], [8.034, 4.657, 5.58], [4.728, 7.453, 6.004], [4.507, 6.543, 8.458], [7.152, 0.854, 8.705], [3.943, 8.838, 6.3], [2.84, 7.928, 10.217], [4.949, 4.838, 6.306], [9.699, 4.33, 9.613], [9.481, 3.463, 7.404], [6.614, 1.457, 5.508], [8.233, 0.871, 7.486], [0.058, 4.29, 5.118], [7.099, 10.212, 9.824], [2.462, 3.588, 12.827], [4.045, 7.936, 9.133], [1.112, 4.947, 7.486], [1.286, 8.006, 5.838], [10.039, 1.786, 10.442], [3.743, 2.27, 10.206], [4.82, 10.1, 5.873], [6.773, 6.34, 7.271], [8.438, 3.674, 11.646], [10.025, 7.682, 9.594], [9.26, 3.594, 5.787], [5.319, 1.043, 6.363], [2.7, 3.009, 9.206], [3.089, 8.165, 13.027], [3.481, 1.048, 11.248], [9.29, 6.03, 7.469], [9.034, 8.709, 5.76], [0.013, 8.662, 5.11], [8.076, 6.075, 6.387], [2.578, 8.879, 5.45], [1.52, 6.485, 5.361], [8.101, 0.973, 5.863], [6.505, 9.308, 12.234], [2.403, 7.535, 11.739], [9.806, 7.704, 11.184], [0.773, 7.738, 11.891], [3.565, 8.89, 7.879], [4.25, 2.17, 5.967], [4.575, 10.436, 10.811], [8.26, 0.035, 13.842], [6.884, 5.305, 22.183], [1.93, 0.292, 14.695], [4.172, 5.542, 22.283], [6.094, 8.508, 17.71], [5.994, 5.425, 14.248], [7.968, 7.6, 18.002], [1.393, 3.212, 15.724], [4.289, 1.639, 22.323], [8.196, 0.19, 22.325], [8.256, 7.906, 13.83], [7.393, 3.909, 19.001], [8.771, 5.732, 18.411], [6.914, 1.392, 16.158], [6.954, 7.232, 21.497], [1.39, 3.498, 20.714], [5.251, 7.255, 22.716], [10.47, 3.422, 22.302], [9.409, 9.693, 16.601], [4.437, 9.458, 17.119], [2.692, 9.626, 18.03], [2.417, 6.595, 19.198], [2.409, 2.102, 14.276], [8.167, 1.381, 20.008], [3.001, 5.29, 16.854], [9.547, 9.012, 22.118], [2.713, 1.079, 17.833], [3.006, 2.902, 17.256], [10.401, 4.812, 17.576], [9.497, 9.044, 18.489], [8.013, 7.99, 22.89], [8.299, 6.115, 20.352], [9.162, 5.042, 21.877], [5.68, 1.889, 20.89], [7.337, 1.907, 18.177], [2.703, 2.048, 21.241], [4.883, 5.329, 20.468], [1.86, 8.224, 16.793], [2.318, 4.954, 21.72], [2.967, 10.431, 22.482], [8.472, 8.946, 20.408], [6.374, 3.81, 20.735], [6.798, 10.371, 18.597], [3.277, 9.526, 20.026], [9.29, 2.626, 14.812], [10.246, 6.702, 22.363], [4.162, 8.869, 21.952], [4.036, 5.368, 18.595], [8.773, 0.928, 15.704], [4.62, 3.589, 22.797], [5.48, 10.45, 22.443], [8.007, 3.229, 21.781], [0.694, 6.051, 15.384], [2.329, 3.848, 18.96], [10.09, 4.335, 15.616], [3.954, 2.522, 15.386], [9.374, 1.734, 21.66], [9.085, 1.871, 17.478], [0.195, 0.284, 22.27], [5.275, 6.808, 18.204], [7.373, 6.513, 15.004], [6.816, 0.049, 20.817], [1.336, 6.37, 17.362], [0.777, 9.93, 18.894], [2.866, 7.282, 22.178], [1.676, 0.152, 20.749], [10.34, 7.216, 18.591], [1.282, 6.76, 20.971], [5.787, 8.703, 20.55], [0.37, 1.779, 20.239], [0.022, 5.069, 20.31], [0.824, 8.728, 21.086], [4.782, 3.53, 18.06], [0.309, 4.706, 12.155], [4.528, 9.815, 14.542], [0.543, 8.703, 14.572], [8.238, 5.315, 16.4], [6.294, 8.01, 15.777], [6.628, 3.001, 13.993], [3.498, 5.693, 14.426], [3.782, 1.307, 12.797]]}, "structure_after_r2SCAN": {"cell_angstrom": [10.5, 10.5, 28.0], "elements": "O O O Si O O Si Si O O O O O O Si O O Si Si O O O Si O O Si Si Si Si O O O Si Si O O O O O O O O O Si O Si O O O O O O Si Si Si O Si O Si O Si O O Si O Si Si O O O O O O O Hf Hf O O O Hf O O O Hf O Hf Hf O O O O Hf O Hf O O Hf O Hf O Hf O O Hf O Hf O O O O O O Hf O O O O Hf Hf Hf O O O O O Hf O Hf O O O Hf Hf Hf O O Hf O Hf O O O O O O Ba Ba O O Ba Ba O", "tags": "01010100010011000111100111110000001010000111001100110011100000001111001121211112211112222111111121111222212212222111221122211112121121122122112111111111", "positions_angstrom": [[1.491, 1.993, 8.732], [1.963, 4.142, 10.112], [9.067, 2.102, 5.227], [5.904, 9.55, 10.699], [9.126, 8.83, 7.384], [2.62, 5.914, 11.835], [10.117, 4.784, 8.108], [3.852, 3.66, 6.396], [1.049, 8.034, 7.451], [5.418, 8.236, 9.929], [8.272, 7.332, 5.384], [5.706, 0.946, 7.954], [7.627, 2.24, 9.526], [0.306, 10.107, 9.035], [5.2, 6.271, 7.01], [8.322, 10.027, 5.189], [3.523, 3.583, 7.956], [0.795, 0.952, 9.784], [1.824, 4.509, 11.68], [8.809, 5.076, 13.829], [9.022, 8.996, 11.648], [2.605, 4.09, 5.483], [10.39, 8.672, 8.387], [1.923, 0.594, 10.927], [8.926, 6.334, 11.493], [8.934, 2.956, 10.208], [7.97, 9.157, 12.903], [9.219, 4.945, 12.284], [1.323, 4.971, 5.858], [8.034, 4.657, 5.58], [4.728, 7.453, 6.004], [4.507, 6.543, 8.458], [7.152, 0.854, 8.705], [3.943, 8.838, 6.3], [2.821, 7.921, 10.198], [4.949, 4.838, 6.306], [9.702, 4.314, 9.603], [9.481, 3.463, 7.404], [6.614, 1.457, 5.508], [8.233, 0.871, 7.486], [0.058, 4.29, 5.118], [7.102, 10.193, 9.8], [2.475, 3.551, 12.763], [4.034, 7.931, 9.132], [1.112, 4.947, 7.486], [1.286, 8.006, 5.838], [10.04, 1.772, 10.434], [3.744, 2.286, 10.194], [4.82, 10.1, 5.873], [6.773, 6.34, 7.271], [8.424, 3.644, 11.622], [10.027, 7.655, 9.565], [9.26, 3.594, 5.787], [5.319, 1.043, 6.363], [2.692, 3.017, 9.203], [3.069, 8.158, 12.993], [3.499, 1.043, 11.213], [9.29, 6.03, 7.469], [9.034, 8.709, 5.76], [0.013, 8.662, 5.11], [8.076, 6.075, 6.387], [2.578, 8.879, 5.45], [1.52, 6.485, 5.361], [8.101, 0.973, 5.863], [6.464, 9.281, 12.203], [2.376, 7.521, 11.717], [9.782, 7.657, 11.151], [0.747, 7.706, 11.858], [3.565, 8.89, 7.879], [4.25, 2.17, 5.967], [4.58, 10.445, 10.72], [8.243, -0.03, 13.769], [6.794, 5.154, 22.079], [1.892, 0.229, 14.557], [4.082, 5.391, 22.179], [6.036, 8.363, 17.623], [5.974, 5.332, 14.213], [7.927, 7.453, 17.838], [1.334, 3.09, 15.641], [4.199, 1.489, 22.218], [8.106, 0.04, 22.221], [8.194, 7.832, 13.777], [7.326, 3.762, 18.91], [8.727, 5.576, 18.334], [6.862, 1.265, 16.06], [6.864, 7.082, 21.393], [1.3, 3.347, 20.61], [5.161, 7.104, 22.612], [10.38, 3.272, 22.198], [9.368, 9.608, 16.512], [4.382, 9.322, 17.068], [2.621, 9.481, 17.948], [2.352, 6.446, 19.098], [2.373, 2.047, 14.196], [8.08, 1.234, 19.902], [2.934, 5.147, 16.758], [9.457, 8.862, 22.014], [2.638, 0.93, 17.731], [2.928, 2.766, 17.184], [10.362, 4.68, 17.488], [9.407, 8.914, 18.394], [7.923, 7.84, 22.786], [8.209, 5.964, 20.248], [9.072, 4.891, 21.773], [5.589, 1.738, 20.786], [7.272, 1.784, 18.084], [2.613, 1.898, 21.137], [4.792, 5.178, 20.364], [1.838, 8.079, 16.677], [2.228, 4.804, 21.616], [2.877, 10.281, 22.378], [8.381, 8.795, 20.304], [6.284, 3.66, 20.631], [6.766, 10.208, 18.482], [3.193, 9.373, 19.925], [9.229, 2.535, 14.68], [10.156, 6.551, 22.259], [4.072, 8.718, 21.848], [3.978, 5.229, 18.494], [8.743, 0.858, 15.626], [4.53, 3.439, 22.693], [5.39, 10.299, 22.339], [7.917, 3.078, 21.677], [0.629, 5.934, 15.299], [2.265, 3.709, 18.87], [10.03, 4.225, 15.538], [3.914, 2.388, 15.331], [9.284, 1.583, 21.555], [9.021, 1.832, 17.373], [0.104, 0.134, 22.166], [5.243, 6.648, 18.101], [7.344, 6.412, 14.974], [6.726, -0.102, 20.713], [1.272, 6.24, 17.276], [0.699, 9.777, 18.782], [2.775, 7.132, 22.074], [1.586, 0.002, 20.645], [10.278, 7.091, 18.503], [1.192, 6.609, 20.867], [5.697, 8.553, 20.445], [0.275, 1.627, 20.134], [-0.081, 4.917, 20.19], [0.734, 8.578, 20.982], [4.718, 3.384, 17.989], [0.293, 4.663, 12.138], [4.519, 9.814, 14.548], [0.502, 8.628, 14.531], [8.172, 5.15, 16.334], [6.189, 7.892, 15.677], [6.506, 2.894, 13.941], [3.507, 5.752, 14.402], [3.834, 1.288, 12.751]]}, "run_times": ["melt and quench of 2 cells with the learned potential PET-MAD, 64 runs (152 atoms): 2,449 to 5,325 s each on 4 vCPUs (AMD EPYC, Intel Xeon).", "r²SCAN relaxation, 127 runs (152 atoms): 85 to 1,193 s each on 16 vCPUs (AMD EPYC, Intel Xeon).", "HSE06 single point, 4 runs (152 atoms): 328 to 542 s each on 16 vCPUs (AMD EPYC)."]}